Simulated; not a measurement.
{"formula": "BaFe2Al3", "space_group": "Cmcm", "property": "relaxed structure and formation energy", "method": {"name": "r²SCAN", "program": "dft", "known_error": "On magnetic metals in our tests, it missed measured formation enthalpies by 0.08 eV per atom and volumes by 2% on average. Its competing phases and elements may have used any of our builds. Put on one zero, their energies agreed within 0.13 meV per atom in nine of ten, but about one magnetic run in fifty ended in another state."}, "notes": ["A learned potential took the relaxation's first steps, and DFT finished it. No distortion of lower symmetry was looked for, except any that an order of spins or orbitals brings, so the crystal may be unstable against one.", "The hull is built from a list of measured and predicted phases of these elements, in the same method. Most of those were relaxed by a learned potential and then loosely by DFT, which in a few left the potential's cell as it was.", "In our tests the cohesive energies of 22 transition metals missed by 0.4 eV per atom on average, and a compound carries its elements' errors in proportion.", "The states at the Fermi level are averaged over about 0.1 eV.", "A label such as Al1 counts that element's sites, in the structure's order.", "The formation energy is relative to bcc Ba, ferromagnetic bcc Fe and fcc Al.", "Our list of phases has no other structure of this formula, so none was compared.", "r²SCAN puts the magnetic metals Cr, Fe and Co too low in energy beside many of their compounds, so one that has been made can seem unstable, most of all where that element is among its competing phases. In our tests, the formation energies of CoSb, Co₂P, Zr₂Co, HfCo₂, FeGe, FeSi and Cr₃Si lay about 0.1 to 0.2 eV per atom above measured ones, but those of Pt's alloys with Cr or Fe (CrPt₃, FePt, FePt₃ and Fe₃Pt) lay about as far below.", "r²SCAN can give a metal moments that are too large, or that the real one lacks, and can choose the wrong order."], "structure": {"cell": {"a": 10.969, "b": 8.341, "c": 5.117}, "sites": [["Ba", "4c", 0, 0.1502, 0.25], ["Fe", "8e", 0.3022, 0, 0], ["Al", "4c", 0, 0.559, 0.25], ["Al", "8g", 0.2082, 0.7659, 0.25]], "relaxed_in": "r²SCAN", "before_relaxation": {"source": "a calculated one from the Alexandria database", "space_group": "Cmcm", "cell": {"a": 10.88, "b": 8.134, "c": 5.142}, "sites": [["Ba", "4c", 0, 0.1468, 0.25], ["Fe", "8e", 0.3046, 0, 0], ["Al", "4c", 0, 0.5558, 0.25], ["Al", "8g", 0.2098, 0.7678, 0.25]]}}, "values": {"formation_energy_eV_per_atom": -0.191, "energy_above_hull_meV_per_atom": 71, "cohesive_energy_eV_per_atom": 3.88, "band_gap_eV": 0.0, "states_at_fermi_level_per_eV_per_atom": 0.57, "unenhanced_sommerfeld_coefficient_mJ_per_K2_per_mol_of_atoms": 1.33, "density_g_per_cm3": 4.68, "volume_Å3_per_atom": 19.51, "magnetic_order": "antiferromagnetic", "kind_of_order_is_decided_in_this_method": true, "net_moment_μB_per_formula_unit": 0.0, "dimensions_of_bonding": 3, "is_polar": false, "nearest_neighbours_Å": {"Fe–Al": 2.55, "Ba–Al": 3.34}, "neighbours": {"Ba": "11 Al at 3.34 to 3.94 Å, 2 Ba at 3.58 Å and 8 Fe (4 at 3.77 and 4 at 3.85 Å)", "Fe": "6 Al (2 at 2.55, 2 at 2.56 and 2 at 2.57 Å), 2 Fe at 2.56 Å and 4 Ba (2 at 3.77 and 2 at 3.85 Å)", "Al1": "4 Fe at 2.57 Å, 4 Al (2 at 2.74 and 2 at 2.86 Å) and 3 Ba (1 at 3.41 and 2 at 3.53 Å)", "Al2": "4 Fe (2 at 2.55 and 2 at 2.56 Å), 3 Al (2 at 2.73 and 1 at 2.86 Å) and 4 Ba (1 at 3.34, 2 at 3.50 and 1 at 3.94 Å)"}, "lowest_mixture_of_other_formulas": [{"formula": "Ba7Al10", "space_group": "R-3m", "share_of_atoms": 0.405, "formation_energy_eV_per_atom": -0.299, "structure_is_from": "the Materials Project"}, {"formula": "Fe2Al", "space_group": "P-3m1", "share_of_atoms": 0.329, "formation_energy_eV_per_atom": -0.227, "structure_is_from": "Alexandria"}, {"formula": "Fe3Al4", "space_group": "C2/m", "share_of_atoms": 0.267, "formation_energy_eV_per_atom": -0.251, "structure_is_by_analogy": true}], "energy_above_that_mixture_meV_per_atom": 71}, "run_times": {"relaxation_and_ground_state": ["The learned potential PET-OMat, first guess at the structure, which DFT may not use (12 atoms): 9 s on 4 vCPUs (AMD EPYC).", "r²SCAN single point, 2 runs (12 atoms): 9 s (48 k-points, spin-polarised) and 19 s (192 k-points, light settings) on 4 vCPUs.", "r²SCAN single point, 26 runs (spin-polarised): from 7 s (24 atoms, 96 k-points, light settings) to 26 s (12 atoms, 360 k-points) on 16 vCPUs, summing to 5.8 min.", "r²SCAN relaxation, 3 runs (spin-polarised): from 17 s (12 atoms, 192 k-points, 6 steps) to 35 s (12 atoms, 192 k-points, 5 steps) on 16 vCPUs, summing to 72 s.", "r²SCAN single point with band energies (12 atoms, 360 k-points, bands at 172 k-points, spin-polarised): 28 s on 16 vCPUs (AMD EPYC).", "Together these used 2.0 vCPU-hours."]}}